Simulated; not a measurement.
{"formula": "TlI", "space_group": "Fm-3m", "property": "band gap under pressure", "method": {"name": "r²SCAN+rVV10, from cells of slightly less and more volume with the shape and atoms relaxed, at 0 K", "program": "dft", "known_error": "In our tests of r²SCAN on nine mostly stiff crystals without moments, the gap's dE/d ln V was on average 1.0 eV from the measured one and its dE/dP 7 meV per GPa, though a soft crystal's error per GPa can be many times that."}, "notes": ["The slopes leave out spin–orbit coupling, which can change them.", "The remaining notes are on the crystal's structure and ground state.", "A real form can lie above another if it is made at high pressure or temperature. DFT can also misrank two forms, as r²SCAN puts rutile above anatase, and hcp Co above bcc.", "Without spin–orbit coupling, the gap in r²SCAN+rVV10 of a halide of Tl or Pb is typically about 10% too narrow.", "With spin–orbit coupling a gap in r²SCAN+rVV10 is usually too narrow, so it needn't be nearer the real one than the gap without."], "structure": {"cell": {"a": 6.953}, "sites": [["Tl", "4a", 0, 0, 0], ["I", "4b", 0.5, 0.5, 0.5]], "relaxed_in": "r²SCAN+rVV10", "starting_structure": "a calculated one from the Materials Project"}, "values": {"gap_slope_with_pressure_meV_per_GPa": -190, "gap_slope_with_log_volume_eV": 3.5, "least_direct_gap_slope_with_log_volume_eV": 3.5, "hydrostatic_bulk_modulus_GPa": 18.5}, "measured": ["Measured on TlI (Cmcm): bulk modulus 17.1 GPa."], "ground_state": {"method": "r²SCAN+rVV10", "program": "dft", "energy_above_hull_meV_per_atom": 20, "band_gap_eV": 2.26, "band_gap_with_spin_orbit_eV": 1.9, "magnetic_order": "none"}, "notes_on_the_results": {"notes": ["With 2% less and more volume (steps of 0.02 in ln V), and the shape and atoms relaxed, the pressure changes by +0.39 and −0.35 GPa, which is a bulk modulus of 18.5 GPa.", "The r²SCAN+rVV10 gap changes by −72 meV when squeezed and by +68 meV when stretched, so dE/d ln V is 3.50 eV and dE/dP is −189.6 meV per GPa.", "The gap stays direct, so the least direct gap has nearly the same slope.", "The remaining notes are on the crystal's structure and ground state.", "The crystal lies 20 meV per atom above another structure of this formula, a measured one (COD 9008981) in space group Cmcm."]}, "run_times": {"this_property": ["r²SCAN+rVV10 relaxation in a fixed cell, 3 runs (2 atoms, 432 k-points, 1 step): 5 to 6 s each on 4 vCPUs (AMD EPYC), summing to 17 s.", "r²SCAN+rVV10 single point with band energies, 3 runs (2 atoms, 5×5×5 k-mesh, bands at 21 k-points): 4 to 5 s each on 4 vCPUs (AMD EPYC), summing to 13 s.", "Together these used 2.0 vCPU-minutes."]}}